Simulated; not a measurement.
{"formula": "ErVO4", "space_group": "I4_1/amd", "property": "relaxed structure and ground state", "method": {"name": "r²SCAN+D4", "program": "our DFT code", "in_general": "The crystal is relaxed with density functional theory in our DFT code, a plane-wave PAW code, using r²SCAN+D4, with spin. That is r²SCAN, a meta-GGA functional, with the D4 correction for dispersion forces. DFT starts from a learned potential's guess (PET-MAD or PET-OMat) where that lies near the starting structure, and from the starting structure too where the guess goes far. A few collinear magnetic orders are tried wherever a moment survives, and the relaxation keeps the starting symmetry unless such an order lowers it. All this is at 0 K, for perfectly ordered crystals, without zero-point energy, spin–orbit coupling or a Hubbard U. D4 adds an attraction between pairs of atoms, whose strength goes by their elements, their numbers of neighbours and their estimated charges, and a term for triples. For many elements the pairs' strength can change abruptly with the number of neighbours, which put steps of up to 40 meV per atom in the energies of their measured crystals as we scaled the cells. Such steps turned up with Be, Na, Mg, K, Ca, Cr, Mn, Fe, Co, Ni, Rb, Sr, Tc, Ru, Pd, In, Sn, Cs, Ba, Eu, Re, Os, Tl and Pb, though seldom with some of them. Smaller ones, of up to about 7 meV per atom, also turned up with some of the other elements, most often Mo and W.", "caveats": ["Holding 4f in the core leaves false steps in formation energy. Beyond La's own error against measurement, our sesquioxides in plain r²SCAN are bound too weakly by 0.4 eV for each Pr, 0.25 for Nd and 0.1 for Sm, and too strongly by up to 0.1 for Tb to Er and 0.2 for Tm.", "The steps are smaller in alloys. The energy above competing phases mostly cancels these steps. A frozen 4f shell overstates the lanthanides' contraction. In our r²SCAN tests against measured cells, insulators' volumes were typically 2% too large with Pr or Nd and 1 to 2% too small with Dy to Tm, against 0.5% too large with Y, La or Lu.", "Our PAW files hold the 4f electrons of Er in the core, as those of a trivalent ion, so its 4f moments and levels are left out unless a method treats that shell by name."]}, "notes": ["Er is calculated as trivalent, with its 4f electrons held in the core, so their moment and levels are left out. Its PAW file is pslibrary's, regenerated by Quantum ESPRESSO 7.5's atomic code with an added f projector that was set by agreement with VASP.", "Holding 4f in the core leaves false steps in formation energy. Beyond La's own error against measurement, our sesquioxides in plain r²SCAN are bound too weakly by 0.4 eV for each Pr, 0.25 for Nd and 0.1 for Sm, and too strongly by up to 0.1 for Tb to Er and 0.2 for Tm. Gd's and Lu's, with 4f in the valence, are 0.15 and 0.2 too weak on that scale. The steps are smaller in alloys. The energy above competing phases mostly cancels these steps. A frozen 4f shell overstates the lanthanides' contraction. In our r²SCAN tests against measured cells, insulators' volumes were typically 2% too large with Pr or Nd and 1 to 2% too small with Dy to Tm, against 0.5% too large with Y, La or Lu."], "values": {"volume_Å3_per_atom": 12.86, "density_g_per_cm3": 6.07, "band_gap_eV": 3.34, "least_direct_gap_eV": 3.34, "magnetic_order_without_4f_moments": "none"}, "structure": {"origin_choice": 2, "cell": {"a": 7.042, "c": 6.224}, "sites": [["Er", "4a", 0, 0.75, 0.125], ["V", "4b", 0, 0.25, 0.375], ["O", "16h", 0, 0.0644, 0.1995]], "relaxed_in": "r²SCAN+D4", "starting_structure": "a measured one from the Crystallography Open Database", "before_relaxation": {"space_group": "I4_1/amd", "origin_choice": 2, "cell": {"a": 7.098, "c": 6.272}, "sites": [["Er", "4a", 0, 0.75, 0.125], ["V", "4b", 0, 0.25, 0.375], ["O", "16h", 0, 0.063, 0.2]]}}, "measured": ["Measured at an unlisted temperature: a = 7.098 Å and c = 6.272 Å (Baglio and Sovers, Journal of Solid State Chemistry 3, 458, 1971; COD 1527109). The relaxed volume is 2.3% smaller. In the measured cell, the relaxed fractional coordinates put every atom within 0.01 Å of its measured place."], "notes_on_the_results": {"notes": ["Relaxed ErVO₄: space group I4_1/amd, 12 atoms in the primitive cell, 12.86 Å³ per atom, 6.07 g/cm³", "Neighbours: Er has 8 O (4 at 2.26 and 4 at 2.41 Å) [distorted ErO₈ triangular dodecahedron]. V has 4 O at 1.70 Å [VO₄ tetrahedron, angles 100 to 114°]. O has 1 V at 1.70 Å and 2 Er at 2.26 and 2.41 Å. The shortest Er–V distance is 3.11 Å, Er–Er 3.85 Å and V–V 3.85 Å.", "Formation energy: −3.366 eV per atom, from hcp Er (space group P6_3/mmc; taken without spin, though weak 5d moments would lower it by about 20 meV per atom), bcc V (space group Im-3m) and O₂ molecules.", "Magnetism: no moments survive from a start with parallel spins. Er's 4f moment is left out, since its 4f electrons are held in the core.", "Band gap (r²SCAN+D4): 3.34 eV, direct, at Γ."]}, "run_times": {"this_calculation": ["The learned potential PET-OMat, first guess at the structure, which DFT may not use (12 atoms): 9 s on 4 vCPUs (AMD EPYC).", "Our DFT code, r²SCAN+D4 single point, 2 runs (12 atoms): 5 s (4×4×4 k-mesh, spin-polarised) and 6 s (256 k-points) on 4 vCPUs (AMD EPYC).", "Our DFT code, r²SCAN+D4 relaxation (12 atoms, 4×4×4 k-mesh, 6 steps): 6 s on 4 vCPUs (AMD EPYC).", "Our DFT code, r²SCAN+D4 single point with band energies, 3 runs (12 atoms, 4×4×4 k-mesh): from 4 s (bands at 9 k-points) to 6 s (bands at 60 k-points) on 4 vCPUs (AMD EPYC), summing to 14 s.", "Together these used 2.7 vCPU-minutes."]}}